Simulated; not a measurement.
{"formula": "Li5TcO5", "space_group": "C2/m", "property": "a calculation that gave no result", "of": {"calculation": "magnetocrystalline anisotropy", "settings": {"functional": "r2SCAN", "self-consistent": false}}, "method": {"name": "magnetocrystalline anisotropy, for the crystal as relaxed in r²SCAN", "program": "dft"}, "notes": ["The remaining notes are on the crystal's structure and ground state.", "r²SCAN can choose the wrong magnetic order, or give one to a crystal that really has none."], "caution": "The crystal's structure or ground state is in some doubt; see the notes after the results.", "structure": {"cell": {"a": 9.515, "b": 3.958, "c": 5.7, "beta": 108.63}, "sites": [["Li", "2a", 0, 0, 0], ["Li", "4i", 0.2944, 0, 0.1618], ["Li", "4i", 0.3129, 0, 0.6367], ["Tc", "2c", 0, 0, 0.5], ["O", "2d", 0, 0.5, 0.5], ["O", "4i", 0.1465, 0, 0.3269], ["O", "4i", 0.1557, 0, 0.8178]], "relaxed_in": "r²SCAN", "starting_structure": "a calculated one from the Alexandria database"}, "ground_state": {"method": "r²SCAN", "program": "dft", "energy_above_hull_meV_per_atom": 13, "magnetic_order": "antiferromagnetic"}, "notes_on_the_results": {"notes": ["The anisotropy is not settled, since second variation couldn't be solved, and self-consistent runs alone aren't made for an order of so low a symmetry. The finest k-mesh has 96 points, with a smearing of 0.05 eV.", "The remaining notes are on the crystal's structure and ground state.", "Against the structure on which the magnetic orders were first compared, the lowest one's relaxation strains the crystal by up to 2.2% and shifts atoms by up to 0.07 Å.", "Without a U, the gap in r²SCAN of a compound with moments on an open d shell can be several times too narrow."]}, "run_times": {"this_calculation": ["r²SCAN single point with force-theorem magnetic anisotropy, stopped by an error (22 atoms, 96 k-points, spin-polarised): 48 s on 16 vCPUs (Intel Xeon).", "r²SCAN single point (22 atoms, 96 k-points, spin-polarised): 19 s on 16 vCPUs (Intel Xeon).", "pymatgen, Ewald sums of magnetic dipoles: 2 s on 4 vCPUs (AMD EPYC).", "Together these used 18 vCPU-minutes."]}}